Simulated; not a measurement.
{"material": "In(101) on Nb₂O₅(100) (B-type pentoxide structure)", "family": "metal films on oxides and halides", "design": {"metal": "In(101)", "substrate": "Nb2O5(100)"}, "interface": "In(101) on Nb₂O₅(100) (B-type pentoxide structure)", "metal_structure": "body-centred tetragonal", "model": "A clean film on a clean face, at 0 K. It is strained to a common cell with at least six of its atoms to a layer, and never to a smaller one or a multiple of that, even where the two lattices match, so it usually meets the face at many different sites. The work of adhesion is the work to part them, or twice the metal's surface energy if that is less. The contact angle follows from it by the Young–Dupré equation.", "method": "r²SCAN+rVV10 with PAW at 450 eV, in the DFT code. The learned potential PET-MAD searched for the face's reconstruction and the film's placing, and DFT relaxed the lowest that it found, with the ceramic's lower half held and the film's outer layers rigid. There is no dipole correction. Each material's crystal and surface energy, and an insulator's band edges, were calculated once beforehand, and aren't among this design's timed runs.", "check_against_measurements": {"summary": "The work of adhesion was compared with published wetting, mostly read at second hand (Harding 1970, Ogino 1973, Li 1992, Gladkikh 2015, and others). Nearly all is of liquid drops, whose works were divided by 0.78, the median ratio of the liquids' measured tensions to the calculated surface energies. On 46 pairs, changes were 0.73 J/m² off, against 0.84 for predicting none, but changes of substrate alone were no better than predicting none, and Fe, Co and Ni on silica came out about 1 J/m² too low. So the least change is supported only for a change of metal. A single contact angle, fitted to all pairs, does better, at 0.60. Pairs that reacted in the laboratory were left out, though some are allowed here, such as Ti on MgO. The angle was not scored, and the height and the barrier are unchecked. Three pairs that were found later, on Y₂O₃ and BaTiO₃, were missed by 0.4 to 0.6 J/m², and leave those figures nearly as they are. Only 16 of the listed crystals were compared, so the rest are unchecked, as are films of Sb, Bi and compounds.", "properties": {"work of adhesion": {"bar": "missed, with an error in a change of 0.73 J/m² where at most 0.45 was allowed, and 73% of signs right where 80% were needed", "least_change_taken_as_resolved": "0.8 J/m²"}}, "failed": {"a work of adhesion's change between two substrates": "an error in a change of 0.68 J/m², against a bar of 0.45 and 0.60 for predicting no change"}}, "known_limit": "The work to part is the strained film's, while the metal's surface energy is the unstrained one. The contact angle, the cap on the work of adhesion and any interface energy therefore mix the two, and may be biased where the strain changes the film's area by over 5%, as it does in this cell. The size of that bias wasn't calculated.", "warnings": ["A barrier below about 1 eV may be no barrier at all, since r²SCAN's Fermi level stops near its own conduction edge, which lies up to 0.8 eV below HSE06's.", "There is no Hubbard U, and no spin unless the metal is a magnet, so electrons that pass to the oxide's cations are poorly described."], "work_of_adhesion_J_per_m2": 0.62, "work_to_part_J_per_m2": 0.62, "work_to_part_before_sides_relax_J_per_m2": 0.88, "work_to_part_by_PET_MAD_J_per_m2": 0.43, "contact_angle_degrees": 78, "metal_surface_energy_J_per_m2": 0.52, "ceramic_surface_energy_mean_of_both_faces_J_per_m2": 1.17, "first_layer_above_highest_ceramic_atom_angstrom": 2.33, "first_layer_to_nearest_ceramic_atom": {"In–O": {"least_angstrom": 2.35, "mean_angstrom": 2.68}, "In–Nb": {"least_angstrom": 3.53, "mean_angstrom": 3.65}}, "in_the_top_angstrom_of_a_cell_of_the_bare_face": "4 O and 2 Nb", "area_angstrom2": 54.0, "film_principal_strains": [-0.0038, -0.0486], "angle_as_laid_between_film_shortest_in_plane_bond_and_face_shortest_repeat_degrees": 59.7, "k_mesh": [5, 3, 1], "electron_barrier_with_HSE06_edges_eV": 0.33, "ceramic_HSE06_gap_on_its_mesh_eV": 4.18, "barrier_range_over_the_middle_atoms_eV": 0.16, "barrier_definition": "The bulk's HSE06 conduction edge, lined up on the electrostatic potential at the slab's middle atoms, less the slab's r²SCAN+rVV10 Fermi level. The range is the span of those atoms' line-ups. That span is between single sites of a thin, relaxed slab, and isn't the mean's error. In 173 test designs the innermost atoms alone moved the mean by at most about 0.25 eV.", "bulk_HSE06_and_r2SCAN_edges_seconds_on_16_CPUs": 34, "crystals": ["Nb₂O₅ is indexed in C2/c, with a = 12.775 Å, b = 4.868 Å, c = 5.549 Å, β = 105.1°, as DFT relaxed it. It started from the Crystallography Open Database's entry 1528678, which PET-MAD relaxed first."], "structure_relaxed_by_PET_MAD": {"cell_angstrom": [[0.0, 5.549, 0.0], [-9.736, 0.0, 0.0], [0.0, 0.0, 33.459]], "elements": ["O", "O", "O", "O", "Nb", "Nb", "Nb", "Nb", "O", "O", "O", "O", "O", "O", "O", "O", "O", "O", "O", "O", "Nb", "Nb", "Nb", "Nb", "O", "O", "O", "O", "O", "O", "O", "O", "Nb", "Nb", "Nb", "Nb", "O", "O", "O", "O", "O", "O", "O", "O", "O", "O", "O", "O", "Nb", "Nb", "Nb", "Nb", "O", "O", "O", "O", "In", "In", "In", "In", "In", "In", "In", "In", "In", "In", "In", "In", "In", "In", "In", "In", "In", "In", "In", "In", "In", "In", "In", "In"], "positions_angstrom": [[-0.161, 3.456, 5.5], [-5.029, 3.456, 5.5], [-4.705, 0.683, 5.501], [-9.573, 0.683, 5.501], [-3.788, 4.612, 6.29], [-8.656, 4.612, 6.29], [-1.082, 1.837, 6.291], [-5.95, 1.837, 6.291], [-2.546, 3.198, 6.31], [-7.414, 3.198, 6.31], [-2.32, 0.423, 6.31], [-7.188, 0.423, 6.31], [-0.503, 1.952, 8.089], [-5.371, 1.952, 8.089], [-4.365, 4.726, 8.088], [-9.233, 4.726, 8.088], [-2.711, 1.088, 9.42], [-7.579, 1.088, 9.42], [-2.157, 3.862, 9.42], [-7.025, 3.862, 9.42], [-1.182, 2.398, 9.815], [-6.05, 2.398, 9.815], [-3.686, 5.172, 9.814], [-8.554, 5.172, 9.814], [-0.35, 0.518, 10.628], [-5.218, 0.518, 10.628], [-4.518, 3.292, 10.628], [-9.386, 3.292, 10.628], [-2.092, 2.228, 11.751], [-6.956, 2.23, 11.751], [-2.78, 5.009, 11.753], [-7.646, 5.003, 11.75], [-1.232, 0.338, 12.504], [-6.097, 0.334, 12.487], [-3.639, 3.111, 12.491], [-8.508, 3.111, 12.498], [-0.276, 4.43, 12.948], [-5.147, 4.428, 12.958], [-4.588, 1.656, 12.955], [-9.463, 1.656, 12.946], [-2.917, 3.558, 14.297], [-7.837, 3.532, 14.32], [-1.897, 0.777, 14.33], [-6.816, 0.783, 14.284], [-4.67, 5.238, 16.002], [-9.608, 5.134, 16.067], [-0.126, 2.358, 16.133], [-5.035, 2.457, 15.97], [-3.546, 3.658, 16.014], [-8.386, 3.671, 16.065], [-1.332, 0.892, 16.073], [-6.188, 0.875, 16.003], [-2.657, 2.074, 16.918], [-7.411, 2.086, 16.982], [-2.262, 4.842, 16.984], [-7.1, 4.87, 16.843], [-5.321, 4.602, 19.591], [-7.215, 7.558, 19.277], [-8.618, 4.787, 19.745], [-10.398, 7.451, 19.868], [-11.81, 4.624, 19.265], [-3.783, 7.343, 19.188], [-5.931, 7.958, 22.34], [-7.528, 5.221, 22.577], [-9.154, 8.0, 22.605], [-10.83, 5.183, 22.496], [-12.477, 7.956, 22.41], [-4.306, 5.181, 22.514], [-4.412, 8.875, 25.26], [-6.035, 6.101, 25.26], [-7.658, 8.875, 25.26], [-9.281, 6.101, 25.26], [-10.903, 8.875, 25.26], [-12.526, 6.101, 25.26], [-6.193, 4.162, 27.959], [-7.816, 6.936, 27.959], [-9.438, 4.162, 27.959], [-11.061, 6.936, 27.959], [-12.684, 4.162, 27.959], [-4.57, 6.936, 27.959]]}, "structure_relaxed_by_DFT": {"cell_angstrom": [[0.0, 5.549, 0.0], [-9.736, 0.0, 0.0], [0.0, 0.0, 33.459]], "elements": ["O", "O", "O", "O", "Nb", "Nb", "Nb", "Nb", "O", "O", "O", "O", "O", "O", "O", "O", "O", "O", "O", "O", "Nb", "Nb", "Nb", "Nb", "O", "O", "O", "O", "O", "O", "O", "O", "Nb", "Nb", "Nb", "Nb", "O", "O", "O", "O", "O", "O", "O", "O", "O", "O", "O", "O", "Nb", "Nb", "Nb", "Nb", "O", "O", "O", "O", "In", "In", "In", "In", "In", "In", "In", "In", "In", "In", "In", "In", "In", "In", "In", "In", "In", "In", "In", "In", "In", "In", "In", "In"], "positions_angstrom": [[-0.161, 3.456, 5.5], [-5.029, 3.456, 5.5], [-4.705, 0.683, 5.501], [-9.573, 0.683, 5.501], [-3.788, 4.612, 6.29], [-8.656, 4.612, 6.29], [-1.082, 1.837, 6.291], [-5.95, 1.837, 6.291], [-2.546, 3.198, 6.31], [-7.414, 3.198, 6.31], [-2.32, 0.423, 6.31], [-7.188, 0.423, 6.31], [-0.503, 1.952, 8.089], [-5.371, 1.952, 8.089], [-4.365, 4.726, 8.088], [-9.233, 4.726, 8.088], [-2.711, 1.088, 9.42], [-7.579, 1.088, 9.42], [-2.157, 3.862, 9.42], [-7.025, 3.862, 9.42], [-1.182, 2.398, 9.815], [-6.05, 2.398, 9.815], [-3.686, 5.172, 9.814], [-8.554, 5.172, 9.814], [-0.35, 0.518, 10.628], [-5.218, 0.518, 10.628], [-4.518, 3.292, 10.628], [-9.386, 3.292, 10.628], [-2.09, 2.248, 11.721], [-6.955, 2.242, 11.722], [-2.775, 5.023, 11.721], [-7.646, 5.017, 11.722], [-1.239, 0.382, 12.51], [-6.109, 0.382, 12.513], [-3.626, 3.157, 12.511], [-8.493, 3.156, 12.513], [-0.256, 4.47, 12.944], [-5.123, 4.467, 12.938], [-4.606, 1.694, 12.943], [-9.476, 1.693, 12.938], [-2.905, 3.6, 14.287], [-7.768, 3.515, 14.301], [-1.944, 0.825, 14.293], [-6.814, 0.74, 14.308], [-4.753, 5.161, 16.155], [-9.614, 5.168, 15.866], [-0.074, 2.389, 16.151], [-4.946, 2.388, 15.868], [-3.535, 3.663, 16.024], [-8.392, 3.676, 16.033], [-1.294, 0.887, 16.022], [-6.175, 0.904, 16.034], [-2.575, 2.198, 16.922], [-7.298, 2.21, 16.944], [-2.246, 4.97, 16.918], [-7.261, 4.981, 16.947], [-4.786, 5.011, 19.412], [-6.466, 7.892, 19.245], [-7.996, 5.106, 19.237], [-9.678, 7.757, 19.411], [-11.3, 4.875, 19.192], [-3.156, 7.661, 19.193], [-6.318, 7.837, 22.316], [-7.944, 5.071, 22.301], [-9.564, 7.853, 22.365], [-11.195, 5.081, 22.296], [-12.805, 7.857, 22.267], [-4.687, 5.07, 22.368], [-4.626, 8.862, 25.064], [-6.248, 6.088, 25.064], [-7.871, 8.862, 25.064], [-9.494, 6.088, 25.064], [-11.116, 8.862, 25.064], [-12.739, 6.088, 25.064], [-6.406, 4.149, 27.763], [-8.029, 6.923, 27.763], [-9.652, 4.149, 27.763], [-11.274, 6.923, 27.763], [-12.897, 4.149, 27.763], [-4.783, 6.923, 27.763]]}, "run_times": ["search of a film's placings with PET-MAD (80 atoms): 62 s on 16 vCPUs (AMD EPYC).", "r²SCAN+rVV10 relaxation of a slab, 5 runs (24 to 80 atoms): 27 to 570 s each on 16 vCPUs (AMD EPYC).", "r²SCAN+rVV10 levels of a slab (80 atoms): 49 s on 16 vCPUs (AMD EPYC)."]}